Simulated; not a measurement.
{"material": "Fd-3m LiZn(100) on Fm-3m Ac(100)", "family": "joints between two conductors", "design": {"substrate": "Ac", "film": "LiZn", "fit": 1}, "method": "One abrupt interface between two stoichiometric slabs in vacuum, at 0 K, with the film strained to the substrate. Indices are on the axes of each space group's standard setting. Each crystal was relaxed beforehand in r²SCAN+rVV10 in VASP. The learned potential PET-MAD ranked its faces and endings, and with D3 chose the arrangement, and but for magnetic metals and some other magnets set the film's thinning and inner displacements and each slab's far face, which DFT holds as they are. r²SCAN+rVV10 in our DFT code (PAW, 480 eV, dipole correction) relaxed up to 6 Å on each side of the interface, and the same atoms of each slab alone, for up to three pairs of endings. The values are those of the pair with the highest work of separation less the cost of its two cuts, which is the potential's less what the bare slabs gain in DFT.", "check_against_measurements": {"summary": "The works were compared with published values for 30 pairs. The 6 pairs of solid elements, whose values rest on estimated surface energies, were 0.27 J/m² off (root mean square), but the 24 of a metal on a carbide, nitride or boride, mostly measured as liquid drops and then raised by 28% (the median by which the solid metals' calculated surface energies exceed their liquids' measured surface tensions), were 1.3 J/m² too high on average, and their differences hardly beat predicting none (1.15 against 1.26 J/m²). The work functions of 41 faces, nearly all of elements, were 0.31 eV off, and 0.11 eV too low on average. Works between other compounds, and the distance, are unchecked. About a fifth of the library was added after this comparison: most of its magnets, ordered alloys and semimetals, every crystal of over 24 atoms, and those with Pr, Nd or a noble gas.", "properties": {"work of separation": {"bar": "missed, with an error in a change of 1.18 J/m², against a bar of 0.45 and 1.44 for predicting no change", "least_change_taken_as_resolved": "1.45 J/m²"}, "contact potential": {"bar": "missed, with an error in a change of 0.41 eV, against a bar of 0.30 and 0.82 for predicting no change", "least_change_taken_as_resolved": "0.45 eV"}}}, "warnings": ["Nothing tests how far the two crystals would react in time, or whether this interface could be grown. Other faces, endings or oxygen contents can give very different values."], "substrate": {"formula": "Ac", "space_group": "Fm-3m", "lattice_lengths_A": [5.657, 5.657, 5.657], "face": "(100)", "cells_in_the_ending": 1, "outer_planes_before_relaxing": "Ac, Ac at 2.8 Å", "bare_work_function_eV": 2.64}, "film": {"formula": "LiZn", "space_group": "Fd-3m", "lattice_lengths_A": [6.076, 6.076, 6.076], "face": "(100)", "cells_in_the_ending": 1, "outer_planes_before_relaxing": "LiZn, LiZn at 1.5 Å", "on_the_relaxed_bare_face": "each element's outermost atom lies at a depth of 0.0 Å for Li and 0.4 Å for Zn", "note": "The lattice lengths are the unstrained crystal's, and the bare levels the strained film's.", "bare_work_function_eV": 3.33}, "fit": "4 cells of LiZn(100) on 5 of Ac(100), with [01-1] along [01-3], in 80.0 Å² and 89 atoms; the film is strained by +4.1% and +4.1% in the plane and −4.0% along its normal", "values": {"work_of_separation_J_per_m2": 1.36, "shortest_distance_across_A": 3.01, "contact_potential_eV": 0.69}, "standard_errors": {}, "definitions": {"work_of_separation_J_per_m2": "The energy to part the interface into two relaxed slabs, with the film still strained.", "shortest_distance_across_A": "The shortest distance between an atom of the substrate and one of the film.", "contact_potential_eV": "The film's work function less the substrate's, on the bare faces that join."}, "search": ["the learned potential PET-MAD, with D3's dispersion, relaxed 32 placings, and has a work of separation of 1.60 J/m² for this one", "LiZn ends, before relaxing and in one cell of its face, in LiZn, LiZn at 1.5 Å"], "other_endings": [], "bonding": "shortest distance across 3.01 Å (Zn–Ac, the film's atom first); contacts within 1.17 times their covalent radii and 0.7 Å of both atoms' shortest: Zn–Ac 12.5 per nm² at 3.01–3.76 Å, Li–Ac 13.7 per nm² at 3.02–3.98 Å", "structure": {"cell_A": [[4.0, 8.0, 0.0], [-8.0, 4.0, 0.0], [0.0, 0.0, 36.0]], "symbols": "Ac Ac Ac Ac Ac Ac Ac Ac Ac Ac Ac Ac Ac Ac Ac Ac Ac Ac Ac Ac Ac Ac Ac Ac Ac Li Zn Li Zn Li Zn Li Zn Li Zn Li Zn Li Zn Li Zn Li Zn Li Zn Li Zn Li Zn Li Zn Li Zn Li Zn Li Zn Li Zn Li Zn Li Zn Li Zn Li Zn Li Zn Li Zn Li Zn Li Zn Li Zn Li Zn Li Zn Li Zn Li Zn Li Zn Li Zn", "substrate_atoms": 25, "positions_from_the_learned_potential_A": [[-4.0, 4.01, 6.53], [-2.0, 6.01, 9.14], [-4.0, 4.0, 11.82], [-2.07, 5.92, 14.37], [-3.95, 3.92, 17.05], [-4.0, 8.01, 6.53], [-2.0, 10.01, 9.14], [-4.0, 8.0, 11.82], [-2.05, 10.12, 14.39], [-3.88, 7.92, 16.98], [-0.0, 0.01, 6.53], [-6.0, 6.01, 9.14], [0.0, 0.0, 11.82], [-6.08, 5.94, 14.49], [3.71, 7.86, 17.13], [-0.0, 4.01, 6.53], [2.0, 6.01, 9.14], [-0.0, 4.0, 11.82], [2.07, 5.95, 14.3], [0.2, 4.26, 16.99], [-0.0, 8.01, 6.53], [-2.0, 2.01, 9.14], [0.0, 8.0, 11.82], [-1.89, 2.04, 14.43], [-0.07, 8.04, 16.6], [-3.07, 7.35, 29.47], [-4.07, 10.35, 29.03], [-2.06, 9.35, 27.76], [-5.07, 8.35, 27.87], [-4.07, 10.35, 26.31], [-3.07, 7.35, 26.42], [-5.07, 8.35, 24.94], [-2.07, 9.35, 24.93], [-3.07, 7.44, 23.52], [-4.04, 10.43, 23.47], [-1.97, 9.54, 22.09], [-5.04, 8.52, 22.15], [-3.87, 10.44, 20.46], [-3.04, 7.79, 20.57], [-5.41, 8.46, 19.54], [-1.88, 9.77, 18.83], [-5.07, 3.35, 29.47], [-6.07, 6.35, 29.03], [-4.07, 5.35, 27.76], [-7.07, 4.35, 27.87], [-6.07, 6.35, 26.31], [-5.07, 3.35, 26.42], [-7.07, 4.35, 24.94], [-4.07, 5.35, 24.93], [-4.95, 3.38, 23.51], [-6.06, 6.39, 23.55], [-4.04, 5.46, 22.12], [-6.89, 4.35, 22.06], [-6.09, 6.58, 20.96], [-4.81, 3.43, 20.49], [-6.43, 4.99, 19.17], [-4.03, 5.81, 19.53], [0.93, 5.35, 29.47], [-0.07, 8.35, 29.03], [1.94, 7.35, 27.76], [-1.07, 6.35, 27.87], [-0.07, 8.35, 26.31], [0.93, 5.35, 26.42], [-1.07, 6.35, 24.94], [1.93, 7.35, 24.93], [0.81, 5.27, 23.48], [-0.08, 8.32, 23.47], [1.76, 7.08, 21.98], [-1.24, 6.4, 22.01], [-0.23, 8.36, 20.53], [0.44, 5.12, 20.62], [-1.42, 6.35, 19.07], [1.54, 6.86, 19.19], [-1.07, 1.35, 29.47], [-2.07, 4.35, 29.03], [-0.06, 3.35, 27.76], [-3.07, 2.35, 27.87], [-2.07, 4.35, 26.31], [-1.07, 1.35, 26.42], [-3.07, 2.35, 24.94], [-0.07, 3.35, 24.93], [-1.07, 1.17, 23.48], [-2.1, 4.34, 23.48], [-0.25, 3.14, 22.18], [-2.99, 2.23, 22.0], [-2.18, 4.26, 20.57], [-1.0, 0.8, 20.64], [-2.67, 1.85, 19.07], [-0.27, 2.87, 19.58]], "relaxed_positions_A": [[-4.0, 4.01, 6.53], [-2.0, 6.01, 9.14], [-4.0, 4.0, 11.82], [-2.02, 6.03, 14.56], [-4.08, 3.9, 17.41], [-4.0, 8.01, 6.53], [-2.0, 10.01, 9.14], [-4.0, 8.0, 11.82], [-2.02, 10.04, 14.59], [-3.82, 7.93, 17.46], [-0.0, 0.01, 6.53], [-6.0, 6.01, 9.14], [0.0, 0.0, 11.82], [-6.01, 6.01, 14.55], [3.79, 8.04, 17.59], [-0.0, 4.01, 6.53], [2.0, 6.01, 9.14], [0.0, 4.0, 11.82], [2.0, 5.99, 14.57], [0.04, 4.19, 17.37], [-0.0, 8.01, 6.53], [-2.0, 2.01, 9.14], [0.0, 8.0, 11.82], [-1.98, 2.0, 14.58], [-0.02, 8.05, 17.13], [-3.06, 7.27, 30.08], [-4.06, 10.27, 29.64], [-2.06, 9.27, 28.37], [-5.06, 8.27, 28.48], [-4.06, 10.27, 26.92], [-3.06, 7.27, 27.03], [-5.06, 8.27, 25.56], [-2.06, 9.27, 25.54], [-3.09, 7.36, 24.08], [-4.06, 10.34, 24.04], [-2.01, 9.45, 22.64], [-5.07, 8.46, 22.65], [-3.96, 10.33, 21.01], [-3.11, 7.67, 21.1], [-5.49, 8.33, 19.97], [-1.88, 9.69, 19.44], [-5.06, 3.27, 30.08], [-6.06, 6.27, 29.64], [-4.06, 5.27, 28.37], [-7.06, 4.27, 28.48], [-6.06, 6.27, 26.92], [-5.06, 3.27, 27.03], [-7.06, 4.27, 25.56], [-4.06, 5.27, 25.54], [-4.93, 3.28, 24.08], [-6.04, 6.3, 24.1], [-3.99, 5.36, 22.63], [-6.91, 4.22, 22.63], [-6.01, 6.45, 21.49], [-4.69, 3.27, 21.07], [-6.51, 4.59, 20.02], [-4.04, 5.66, 19.95], [0.94, 5.27, 30.08], [-0.06, 8.27, 29.64], [1.94, 7.27, 28.37], [-1.06, 6.27, 28.48], [-0.06, 8.27, 26.92], [0.94, 5.27, 27.03], [-1.06, 6.27, 25.56], [1.94, 7.27, 25.54], [0.82, 5.22, 24.07], [-0.09, 8.26, 24.03], [1.79, 7.08, 22.56], [-1.23, 6.34, 22.56], [-0.21, 8.3, 21.09], [0.5, 5.13, 21.17], [-1.41, 6.32, 19.67], [1.63, 6.9, 19.73], [-1.06, 1.27, 30.08], [-2.06, 4.27, 29.64], [-0.06, 3.27, 28.37], [-3.06, 2.27, 28.48], [-2.06, 4.27, 26.92], [-1.06, 1.27, 27.03], [-3.06, 2.27, 25.56], [-0.06, 3.27, 25.54], [-1.05, 1.13, 24.09], [-2.08, 4.26, 24.04], [-0.2, 3.08, 22.69], [-2.95, 2.14, 22.56], [-2.11, 4.2, 21.12], [-0.97, 0.82, 21.19], [-2.65, 1.93, 19.66], [-0.1, 2.83, 20.05]], "largest_force_eV_per_A": 0.026}, "run_times": ["structure search with the learned potential PET-MAD and D3 (89 atoms): 112 s on 16 vCPUs (Intel Xeon).", "r²SCAN+rVV10 relaxation of a slab in our DFT code, 2 runs (25 to 89 atoms): 105 to 2,275 s each on 16 vCPUs (AMD EPYC).", "r²SCAN+rVV10 single point of a slab in our DFT code, 2 runs (25 to 89 atoms): 99 to 497 s each on 16 vCPUs (AMD EPYC).", "r²SCAN+rVV10 relaxation of a slab in our DFT code (64 atoms): 31 s on 16 vCPUs (AMD EPYC).", "r²SCAN+rVV10 single point of a slab in our DFT code (64 atoms): 58 s on 16 vCPUs (Intel Xeon)."]}